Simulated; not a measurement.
{"material": "amorphous Ti₀.₈Ca₀.₂O₁.₈ on GaN", "family": "amorphous insulators on GaN and silicon carbide", "design": {"channel": "GaN", "host": "Ti", "guest": "Ca", "share": 0.2, "nitrogen": 0}, "what": "one cell of amorphous Ti₀.₈Ca₀.₂O₁.₈", "formula": "Ca8Ti32O72", "method": "Quenched from the melt with the learned potential PET-MAD, which also gave the vibrations, and relaxed with its cell in r²SCAN (our DFT code). The gap with vibrations is from one snapshot, so its difference from the gap at rest is noisy. A gap is at Γ. It passes over one filled level for every 20 anions, and up to as many empty ones that are spread over fewer than ten atoms. The number of empty levels that are passed over is 0 in r²SCAN, 0 in HSE06, and in dielectric-dependent PBE0 0 at rest and 2 in the snapshot. So those four gaps may not all end on the same level. With no empty level passed over in each, and the same filled ones, the gaps would be 3.32, 4.50, 5.03 and 4.65 eV. Our DFT code is version 0.2.0, and VASP is version 6.6.1, in our patched build r10. PET-MAD gives forces in two ways, as the gradient of its energy and by a quicker direct prediction, which needn't agree with it. This cell was quenched with the gradient, and the glasses in the method's own check against measurements with the direct forces. The optical permittivity is from r²SCAN in VASP.", "check_against_measurements": {"summary": "Barriers for holes were compared with 18 photoemission values from three groups, mostly of simple oxides on GaN. A change of insulator within one group's values was 0.63 eV off, against 1.03 eV for predicting no change, but among the metal oxides alone it was hardly better than predicting no change. Barriers for electrons failed the same check (1.6 eV off, no better than no change), and oxynitrides, the interface's own dipole and the other properties are unchecked.", "properties": {"barrier for holes": {"bar": "missed, with an error in a change of 0.63 eV, where 0.5 was allowed and predicting no change gives 1.03", "least_change_taken_as_resolved": "0.65 eV"}}, "failed": {"barrier for electrons": "an error in a change of 1.63 eV, against a bar of 0.50 and 1.60 for predicting no change"}}, "known_limit": "Against 12 measured cases on GaN and SiC, ten of this method's conduction edges were within about 0.8 eV, as often high as low. MgO's was about 3 eV too low, and that of an oxide of Al and Ti 1.5 eV too high. So a change in the barrier for electrons between insulators was no better than predicting none.", "caveats": ["By our own rule, a cell is partly crystallised if its cations' strongest Bragg peak is over half a perfect crystal's. Glassy ones have 0.15 to 0.4 of it, and some lie between.", "The hybrid's gaps of these glasses can miss those of real films by about 2 eV either way. Silica's is 9.9 eV against a measured 8.9 (Afanas'ev and Stesmans, 2000), and MgO's barriers on GaN are 2.3 eV for holes and 0.1 for electrons, against a measured 1.2 and 2.8 (Supardan and colleagues, 2019)."], "quench_ps": 13.8, "partly_crystallised": false, "density_g_cm3": 3.382, "optical_permittivity_zz": 4.461, "gap_ev": {"r2scan": 3.317, "hse06": 4.504, "dielectric_dependent_pbe0": 5.026, "dielectric_dependent_pbe0_with_vibrations": 4.686}, "cations": {"Ca": {"anions_around": 6.375, "median_bond_angstrom": 2.383}, "Ti": {"anions_around": 5.25, "median_bond_angstrom": 1.916}}, "largest_force_left_ev_angstrom": 0.013, "structure_from_learned_potential": {"lattice_angstrom": [[11.44, 0.0, 0.0], [0.0, 11.44, 0.0], [0.0, 0.0, 11.44]], "sites_fractional": [["Ca", 0.0038, 0.7499, 0.4524], ["O", 0.3622, 0.5413, 0.1342], ["Ti", 0.1081, 0.3118, 0.0974], ["O", 0.0304, 0.9451, 0.9112], ["Ti", 0.9338, 0.0874, 0.5182], ["Ti", 0.0462, 0.9992, 0.2772], ["Ca", 0.4107, 0.5566, 0.7646], ["O", 0.1626, 0.996, 0.1506], ["O", 0.9857, 0.3184, 0.2071], ["O", 0.7006, 0.811, 0.6731], ["O", 0.8878, 0.4476, 0.6943], ["Ti", 0.6592, 0.3316, 0.1771], ["Ti", 0.4437, 0.0502, 0.6489], ["O", 0.8937, 0.2446, 0.4855], ["O", 0.417, 0.9859, 0.8012], ["O", 0.805, 0.0141, 0.914], ["O", 0.5103, 0.9104, 0.5718], ["Ti", 0.3698, 0.1642, 0.8838], ["O", 0.0267, 0.8332, 0.2697], ["Ca", 0.8477, 0.1807, 0.0255], ["O", 0.4961, 0.1531, 0.5277], ["O", 0.5291, 0.4208, 0.6847], ["Ca", 0.3742, 0.2921, 0.3042], ["Ti", 0.8505, 0.4003, 0.548], ["O", 0.5696, 0.6384, 0.5615], ["O", 0.7782, 0.2269, 0.8198], ["O", 0.3347, 0.3069, 0.9345], ["O", 0.6882, 0.1708, 0.1427], ["O", 0.4943, 0.1273, 0.9736], ["O", 0.4864, 0.7155, 0.1258], ["Ti", 0.0195, 0.7092, 0.1704], ["Ti", 0.3866, 0.8394, 0.851], ["O", 0.0998, 0.8226, 0.6128], ["O", 0.8257, 0.6715, 0.3907], ["O", 0.5094, 0.4738, 0.9243], ["Ti", 0.4632, 0.758, 0.5293], ["Ti", 0.8814, 0.8662, 0.9371], ["O", 0.3324, 0.5473, 0.3668], ["Ti", 0.7592, 0.0839, 0.777], ["O", 0.1301, 0.6818, 0.0475], ["O", 0.1008, 0.433, 0.9947], ["O", 0.7105, 0.0667, 0.4535], ["Ti", 0.9008, 0.5967, 0.768], ["Ca", 0.3397, 0.9265, 0.2452], ["O", 0.696, 0.818, 0.9513], ["O", 0.7543, 0.452, 0.2291], ["Ca", 0.6749, 0.3946, 0.8307], ["Ti", 0.1986, 0.0944, 0.4897], ["Ti", 0.7465, 0.6866, 0.5372], ["Ti", 0.6771, 0.7369, 0.8116], ["O", 0.8677, 0.7583, 0.8233], ["Ti", 0.0137, 0.3111, 0.3632], ["O", 0.6982, 0.6123, 0.0694], ["O", 0.5927, 0.9387, 0.1381], ["Ti", 0.1765, 0.7025, 0.659], ["Ti", 0.3093, 0.6901, 0.0728], ["Ti", 0.6309, 0.2069, 0.4663], ["O", 0.8822, 0.6758, 0.6127], ["Ti", 0.1165, 0.0409, 0.0066], ["O", 0.0706, 0.0876, 0.5995], ["O", 0.3463, 0.8359, 0.0023], ["O", 0.9205, 0.8026, 0.0699], ["O", 0.9124, 0.5492, 0.9268], ["O", 0.1591, 0.3737, 0.3692], ["O", 0.4362, 0.7723, 0.3759], ["O", 0.1364, 0.6101, 0.5304], ["O", 0.2094, 0.9856, 0.3792], ["O", 0.6925, 0.3196, 0.5644], ["O", 0.958, 0.4464, 0.4417], ["O", 0.5093, 0.7353, 0.8189], ["O", 0.9357, 0.965, 0.4192], ["O", 0.8372, 0.0261, 0.6418], ["O", 0.2452, 0.295, 0.1539], ["O", 0.5817, 0.5897, 0.3119], ["Ti", 0.6809, 0.9464, 0.5729], ["O", 0.5073, 0.3499, 0.1341], ["O", 0.2845, 0.7372, 0.2145], ["Ti", 0.7392, 0.6148, 0.2708], ["Ti", 0.1745, 0.5327, 0.3957], ["O", 0.0936, 0.6177, 0.2948], ["O", 0.3416, 0.7011, 0.608], ["O", 0.285, 0.2285, 0.4904], ["O", 0.6196, 0.2758, 0.3275], ["O", 0.2502, 0.7945, 0.7879], ["O", 0.4008, 0.2008, 0.7267], ["O", 0.2827, 0.5746, 0.9222], ["O", 0.0484, 0.1849, 0.0117], ["O", 0.0623, 0.149, 0.3812], ["O", 0.6201, 0.0506, 0.7037], ["O", 0.7056, 0.8365, 0.462], ["Ti", 0.4085, 0.4248, 0.0243], ["Ti", 0.4307, 0.6356, 0.2767], ["O", 0.7389, 0.5174, 0.5111], ["O", 0.7526, 0.3672, 0.0271], ["O", 0.9294, 0.0447, 0.189], ["O", 0.2951, 0.0179, 0.6038], ["Ti", 0.8175, 0.5161, 0.0598], ["O", 0.2333, 0.0747, 0.9048], ["Ti", 0.6259, 0.7798, 0.0957], ["Ti", 0.5469, 0.0902, 0.12], ["Ti", 0.1243, 0.5708, 0.9274], ["Ca", 0.7707, 0.9501, 0.2908], ["O", 0.4724, 0.3832, 0.4707], ["O", 0.2964, 0.4256, 0.6536], ["O", 0.7197, 0.7718, 0.2213], ["O", 0.7221, 0.5886, 0.7837], ["Ca", 0.1483, 0.9663, 0.7405], ["O", 0.4366, 0.1056, 0.2259], ["O", 0.9015, 0.6, 0.1762], ["Ti", 0.3795, 0.3164, 0.6001], ["Ti", 0.5845, 0.4626, 0.5464], ["O", 0.0758, 0.6159, 0.7736]]}, "structure_after_r2scan": {"lattice_angstrom": [[11.264, -0.299, -0.055], [-0.299, 11.487, 0.158], [-0.055, 0.158, 11.411]], "sites_fractional": [["Ca", 0.0091, 0.7528, 0.4534], ["O", 0.3597, 0.5364, 0.1366], ["Ti", 0.1253, 0.3245, 0.1359], ["O", 0.0297, 0.96, 0.9102], ["Ti", 0.9211, 0.0805, 0.5163], ["Ti", 0.0421, 0.9985, 0.2768], ["Ca", 0.4083, 0.5535, 0.7704], ["O", 0.1616, 0.9931, 0.1495], ["O", 0.9354, 0.2973, 0.2022], ["O", 0.7091, 0.8118, 0.6826], ["O", 0.8949, 0.4521, 0.6825], ["Ti", 0.6688, 0.3317, 0.1734], ["Ti", 0.4434, 0.0586, 0.6386], ["O", 0.8635, 0.2422, 0.4828], ["O", 0.4182, 0.9927, 0.7944], ["O", 0.8145, 0.0319, 0.9211], ["O", 0.4991, 0.9101, 0.588], ["Ti", 0.3845, 0.1554, 0.8805], ["O", 0.024, 0.8362, 0.2717], ["Ca", 0.8623, 0.1925, 0.0374], ["O", 0.5108, 0.1519, 0.509], ["O", 0.5183, 0.4215, 0.6816], ["Ca", 0.406, 0.2587, 0.3138], ["Ti", 0.8469, 0.4057, 0.5448], ["O", 0.5746, 0.6323, 0.5699], ["O", 0.7777, 0.2402, 0.819], ["O", 0.3516, 0.2926, 0.9344], ["O", 0.6916, 0.1744, 0.1415], ["O", 0.5103, 0.1138, 0.9725], ["O", 0.492, 0.7063, 0.1142], ["Ti", 0.0232, 0.7194, 0.162], ["Ti", 0.3999, 0.8403, 0.8402], ["O", 0.1199, 0.822, 0.6028], ["O", 0.8138, 0.7102, 0.4035], ["O", 0.5025, 0.4709, 0.9343], ["Ti", 0.4772, 0.7594, 0.5238], ["Ti", 0.8801, 0.877, 0.9371], ["O", 0.3021, 0.5414, 0.3705], ["Ti", 0.7617, 0.096, 0.785], ["O", 0.1297, 0.693, 0.0373], ["O", 0.1095, 0.4416, 0.0313], ["O", 0.7256, 0.0516, 0.4611], ["Ti", 0.9065, 0.6044, 0.7582], ["Ca", 0.3287, 0.9193, 0.2549], ["O", 0.6973, 0.8421, 0.9403], ["O", 0.7394, 0.4776, 0.2186], ["Ca", 0.6642, 0.397, 0.832], ["Ti", 0.1884, 0.1052, 0.4913], ["Ti", 0.7414, 0.6962, 0.5518], ["Ti", 0.6854, 0.7246, 0.8285], ["O", 0.8733, 0.7558, 0.8349], ["Ti", 0.9813, 0.2989, 0.3485], ["O", 0.7047, 0.6313, 0.9935], ["O", 0.6223, 0.9244, 0.1466], ["Ti", 0.1879, 0.6992, 0.6523], ["Ti", 0.3214, 0.6856, 0.0582], ["Ti", 0.6628, 0.2026, 0.471], ["O", 0.8922, 0.6863, 0.6155], ["Ti", 0.1209, 0.0542, 0.0092], ["O", 0.0617, 0.0882, 0.6011], ["O", 0.3633, 0.8345, 0.9924], ["O", 0.9161, 0.8136, 0.0729], ["O", 0.9242, 0.5422, 0.9225], ["O", 0.1259, 0.3731, 0.3044], ["O", 0.4254, 0.7697, 0.3762], ["O", 0.1302, 0.6031, 0.5313], ["O", 0.2052, 0.0076, 0.3738], ["O", 0.6871, 0.3303, 0.573], ["O", 0.9692, 0.4401, 0.4382], ["O", 0.5173, 0.7294, 0.821], ["O", 0.9355, 0.9536, 0.4302], ["O", 0.8375, 0.0279, 0.6565], ["O", 0.2763, 0.3015, 0.1519], ["O", 0.5573, 0.5812, 0.3342], ["Ti", 0.6755, 0.9455, 0.5905], ["O", 0.5146, 0.3453, 0.145], ["O", 0.2856, 0.7292, 0.204], ["Ti", 0.7148, 0.6003, 0.3124], ["Ti", 0.1366, 0.5223, 0.3947], ["O", 0.0833, 0.6284, 0.3011], ["O", 0.3528, 0.694, 0.6078], ["O", 0.2758, 0.242, 0.4865], ["O", 0.6437, 0.2783, 0.3356], ["O", 0.2591, 0.7941, 0.7828], ["O", 0.4083, 0.2035, 0.7193], ["O", 0.2769, 0.583, 0.9231], ["O", 0.0683, 0.1975, 0.0385], ["O", 0.0412, 0.1506, 0.3828], ["O", 0.6215, 0.0588, 0.6987], ["O", 0.6587, 0.8272, 0.4757], ["Ti", 0.4048, 0.4103, 0.0391], ["Ti", 0.4009, 0.6262, 0.2809], ["O", 0.7416, 0.5239, 0.4848], ["O", 0.75, 0.3786, 0.0273], ["O", 0.9222, 0.0381, 0.1916], ["O", 0.2895, 0.0289, 0.5982], ["Ti", 0.8147, 0.5335, 0.0467], ["O", 0.2399, 0.0742, 0.9043], ["Ti", 0.6334, 0.772, 0.0842], ["Ti", 0.5646, 0.0702, 0.1186], ["Ti", 0.1128, 0.5719, 0.9351], ["Ca", 0.7719, 0.9019, 0.305], ["O", 0.4613, 0.3907, 0.4685], ["O", 0.2832, 0.4234, 0.6649], ["O", 0.7179, 0.7275, 0.2108], ["O", 0.7303, 0.585, 0.7627], ["Ca", 0.1496, 0.9607, 0.7413], ["O", 0.4529, 0.0832, 0.2237], ["O", 0.9171, 0.5994, 0.1556], ["Ti", 0.3713, 0.3279, 0.6059], ["Ti", 0.5809, 0.4639, 0.5412], ["O", 0.0804, 0.618, 0.7732]]}, "run_times": ["r²SCAN and HSE06 on the channel's crystal in our DFT code (4 atoms): 11 s on 16 vCPUs (Intel Xeon).", "melt and quench of the insulator on the channel with PET-MAD, 10 runs (289 atoms): 631 to 1,719 s each on 16 vCPUs (AMD EPYC, Intel Xeon).", "r²SCAN relaxation of the stack in our DFT code, 10 runs (379 atoms): 411 to 1,084 s each on 16 vCPUs (Intel Xeon).", "melt, quench and vibrations of the glass with PET-MAD, on its energy's gradient, 6 runs (112 atoms): 3,859 to 4,606 s each on 4 vCPUs (AMD EPYC).", "r²SCAN relaxation of the glass in our DFT code, 6 runs (112 atoms): 233 to 570 s each on 16 vCPUs (AMD EPYC, Intel Xeon).", "levels of the glass in our DFT code, once with HSE06 and twice with dielectric-dependent PBE0, 6 runs (112 atoms): 355 to 627 s each on 16 vCPUs (AMD EPYC, Intel Xeon)."]}